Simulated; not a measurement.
{"formula": "TaNiAs", "space_group": "Pnma", "property": "Bader charges", "method": {"name": "r²SCAN, with Bader's analysis of the density", "program": "our DFT code", "known_error": "In our tests on over 100 crystals, our DFT code's and VASP's mean charges of an element differed by 0.01 e in the median, and by about 0.3 e at most, in perchlorates, where our DFT code's match a calculation with all the electrons."}, "notes": ["A Bader charge is not an oxidation state: in a salt it's usually smaller, and in an alloy it also counts how the atoms share the space.", "Our own script averages the atoms' charges, and gives any maximum of the density on a bond between two like atoms of a non-metal or metalloid to those atoms.", "Electrons between the atoms, as in an electride, count as an atom's unless the density has a maximum there.", "The values leave out spin–orbit coupling."], "structure": {"cell": {"a": 6.301, "b": 3.664, "c": 7.289}, "sites": [["Ta", "4c", 0.0151, 0.25, 0.161], ["Ni", "4c", 0.1654, 0.25, 0.5788], ["As", "4c", 0.2937, 0.25, 0.8815]], "relaxed_in": "r²SCAN", "starting_structure": "a calculated one from the Materials Project"}, "values": {"mean_charges_e": {"Ta": 1.16, "Ni": -0.23, "As": -0.92}, "mean_basin_volumes_Å3": {"Ta": 14.3, "Ni": 11.5, "As": 16.3}}, "ground_state": {"method": "r²SCAN", "program": "our DFT code", "energy_above_hull_meV_per_atom": 36, "magnetic_order": "none"}, "run_times": {"this_property": ["Our DFT code, r²SCAN single point with Bader charges (12 atoms, 500 k-points): 55 s on 4 vCPUs (AMD EPYC)."]}}